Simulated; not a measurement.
{"formula": "VPd6Au", "space_group": "P4/mmm", "property": "electric field gradients and quadrupole couplings", "method": {"name": "r²SCAN", "program": "our DFT code", "known_error": "These runs use our DFT code's usual PAW data, as the ground state did."}, "notes": ["The gradients are for atoms at rest. Vzz is the tensor's principal value of largest size. A coupling is the size of eQVzz/h, for the isotope's tabulated quadrupole moment Q (Stone, IAEA, INDC(NDS)-0833, 2021). A site's number counts its element's sites in the structure's order.", "Spin–orbit coupling is left out, which can move the gradients at and beside Au. In our tests it moved some heavy elements' by next to nothing, and Bi's in Bi₂Se₃ by over half.", "The gradients are those of the magnetic state, whose order, uneven filling of the orbitals or slight distortion can give a site a gradient or an asymmetry that the structure's symmetry forbids. Where it makes a site's atoms differ, the largest is given. An NQR line leaves out the hyperfine field of that order, which would split it.", "The remaining notes are on the crystal's structure and ground state.", "r²SCAN can give a metal moments that are too large, or that the real one lacks, and can choose the wrong order."], "caution": "Some of these results are doubtful; see the notes after them.", "values": {"sites": {"V": {"Vzz_1e21_V_per_m2": 1.86, "asymmetry": 0.0, "isotope": "51V", "quadrupole_coupling_size_MHz": 2.34, "highest_NQR_line_MHz": 0.5}, "Pd1": {"Vzz_1e21_V_per_m2": -6.89, "asymmetry": 0.0, "isotope": "105Pd", "quadrupole_coupling_size_MHz": 110, "highest_NQR_line_MHz": 33.0}, "Pd2": {"Vzz_1e21_V_per_m2": 2.13, "asymmetry": 0.0, "isotope": "105Pd", "quadrupole_coupling_size_MHz": 33.9, "highest_NQR_line_MHz": 10.2}, "Pd3": {"Vzz_1e21_V_per_m2": -3.69, "asymmetry": 0.59, "isotope": "105Pd", "quadrupole_coupling_size_MHz": 58.9, "highest_NQR_line_MHz": 16.7}, "Au": {"Vzz_1e21_V_per_m2": 3.9, "asymmetry": 0.0, "Vzz_axis": "along c", "isotope": "197Au", "quadrupole_coupling_size_MHz": 51.6, "highest_NQR_line_MHz": 25.8}}}, "structure": {"cell": {"a": 3.899, "c": 7.885}, "sites": [["V", "1a", 0, 0, 0], ["Pd", "1c", 0.5, 0.5, 0], ["Pd", "1d", 0.5, 0.5, 0.5], ["Pd", "4i", 0, 0.5, 0.2366], ["Au", "1b", 0, 0, 0.5]], "relaxed_in": "r²SCAN", "starting_structure": "a calculated one from the Alexandria database"}, "ground_state": {"method": "r²SCAN", "program": "our DFT code", "energy_above_hull_meV_per_atom": 0, "magnetic_order": "antiferromagnetic"}, "notes_on_the_results": {"notes": ["By Löwdin's projections in our DFT code, Au's d orbitals hold 9.71 electrons, and dxy + dx²−y² − (dxz + dyz)/2 − dz² is 0.00, with z along the axis of Vzz. These counts move charge from anions to cations, so they compare only between sites with like neighbours, and to about 0.03 electron. A positive imbalance makes Vzz more positive, but uneven p orbitals, which aren't counted, often outweigh it.", "The gradient at Pd1, Pd2 and Pd3 is what is left of large parts that cancel. In our repeats of gradients over 0.3 × 10²¹ V/m² that passed our other checks, our DFT code's and VASP's sizes differed by over a quarter at 3 of 36 sites of Pd.", "The gradient at Au is less sure than the known error says. Those of linear gold(I) were 11 to 38% too small, and those of square-planar gold(III) up to 1.9 mm/s off, most of all where the measured one is near zero.", "At V, Pd1, Pd2 and Pd3, a coarser mesh of k-points may change the gradient by up to a quarter, or by 0.04 × 10²¹ V/m² where it is small."]}, "run_times": {"this_property": ["Our DFT code, r²SCAN single point with electric field gradients (16 atoms, 800 k-points, spin-polarised): 2.4 min on 16 vCPUs (Intel Xeon).", "Our DFT code, r²SCAN single point with electric field gradients on a coarser k-mesh as a check (16 atoms, 392 k-points, spin-polarised): 3.9 min on 4 vCPUs (Intel Xeon).", "Our DFT code, r²SCAN single point (16 atoms, 392 k-points, spin-polarised): 68 s on 16 vCPUs (AMD EPYC).", "Together these used 71 vCPU-minutes."]}}